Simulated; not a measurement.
{"step": "CH3C(CH2)C(CH3)CHO* → CH3C(CH)C(CH3)CHO* + H*", "face": "Ru(10-15)", "about": "Part of a network of reactions for the thermal atomic layer deposition of Ru on itself. The slab was cut from the crystal at rev-vdW-DF2's lattice (a = 2.711, c = 4.276 Å), and is 7.2 Å thick, with its lowest 50% of atoms held. It has narrow (0001) terraces, between steps of both close-packed sorts. In rev-vdW-DF2's tests of this slab with Cl, CO and an adatom, a finer k-mesh than the energies' moved an energy of adsorption by up to 0.01 eV (0.6%), a wider cell (where the site was the same) by 0.01 eV (0.6%), and more held layers by 0.13 eV (7.0%), where the percentages are of those energies' mean size.", "method": "Plane-wave PAW DFT in our DFT code. rev-vdW-DF2 made the structures and vibrations, from starts that learned potentials proposed, and r²SCAN+rVV10, optB88-vdW and RPBE are single points on those structures. optB88-vdW is close kin to rev-vdW-DF2, so their agreement shows little, and RPBE has no dispersion, so it binds large fragments too weakly. A star marks what is adsorbed. Each fragment is alone in its cell on a clean face, where a film that grows is crowded and rough. Energies are electronic, with no zero-point energy unless they say so. The slab is Ru80, with its lowest 40 atoms held, in a cell of 1.35 nm² by 25 Å, with a dipole correction. Its k-mesh is 2×2 shifted for structures and 3×3 for energies, which are extrapolated from a Gaussian smearing of 0.2 eV. Each energy had a search for lower electronic states. rev-vdW-DF2's also tested for a magnet, and the other methods have spin only where it found one. Wavenumbers are with the slab held still, so by the reduced mass the stretch of a bond to one of its atoms is too low, by up to about half where that atom is much the lighter. Reactants and products are each at their lowest found, and apart, from runs that aren't among those timed here. Atoms count as bonded within 1.22 times the sum of their covalent radii plus 0.1 Å, and hollows of different stacking aren't told apart.", "search": "The learned potential PET-MAD began 18 scans and 40 guesses with the bonds half made, and refined the lowest, which it also tried at 24 other places. Another learned potential climbed from 32 copies of the lowest tops. DFT tried 4 of the lowest paths, and a lower one may exist. Moves between sites and conformers are taken to be faster than the step. One calculator jumped between all these structures, which is the likely cause of any warning on its trajectory's energy.", "known_errors": ["Against 15 barriers of small molecules on Ru, Rh, Ir and NiAl, derived from measurements (three are those of functionals that match molecular beams, one of them RPBE), the mean absolute error was 0.41 eV (46% of the mean size) in rev-vdW-DF2, 0.50 (55%) in r²SCAN+rVV10, 0.35 (39%) in optB88-vdW and 0.16 (18%) in RPBE. On average rev-vdW-DF2 put the 7 from the gas 0.56 eV (77%) too low, the 5 splittings on the surface 0.29 eV (31%) too low and the 3 recombinations 0.28 eV (22%) too high. In rev-vdW-DF2, 29 differences between them of over 0.2 eV (0.87 on average) were 58% off, and 86% had the right sign. So rev-vdW-DF2 missed our pass mark (0.2 eV and 25%, with differences under 50% off and 85% right in sign). RPBE met it. Trends between faces are barely tested. No measured case had a halogen, a precursor or a large ligand, or was on Mo or a silicide.", "A random 162 steps were searched again on PET-MAD alone, about three times as hard and from another seed. In rev-vdW-DF2 its top was over 0.1 eV lower (about 14% of a typical barrier) in 24, and that much higher in 11. Only 10 of the lower ones were converged saddles that lead to the products, and those were at most 0.5 eV lower.", "As a test of the program alone, VASP made r²SCAN+rVV10 single points on the same structures for 1099 steps of smaller fragments without spin. Its barriers differed from our DFT code's by a mean 0.004 eV (0.6% of their mean size), and by at most 0.03."], "outcome": "The top is a saddle that was converged on DFT's forces, with a negative curvature along its mode. DFT relaxations from its two sides gave the structures before and after it. Those could stop at 0.05 eV/Å, so either may be a shelf and no true minimum.", "top_above_the_reactants_eV": {"rev-vdW-DF2": 0.9, "r²SCAN+rVV10": 0.91, "optB88-vdW": 0.99, "RPBE": 0.95, "range": "0.09 eV, 10% of their mean size (0.09 eV without RPBE)"}, "reaction_energy_eV": {"rev-vdW-DF2": 0.23, "r²SCAN+rVV10": 0.16, "optB88-vdW": 0.39, "RPBE": 0.72, "range": "0.56 eV, 149% of their mean size (0.23 eV without RPBE)", "signs": "agree"}, "rates": {"about": "By transition-state theory, at kT/h over the highest in free energy of the top and the two sides, with no tunnelling, diffusion or count of equivalent paths. Where two fragments meet, a constant is per site, and is to be multiplied by both coverages. The adsorbate's atoms vibrate harmonically on a rigid slab, with imaginary modes and those under 50 cm⁻¹ raised to that, which understates the entropy of what is loosely bound.", "°C": [200, 300, 400], "forward": {"rev-vdW-DF2_zero_point_change_to_the_top_eV": -0.16, "rev-vdW-DF2_prefactor_over_the_top_at_300_°C_per_s": "8.9e+12", "log10_rate_constant_per_s": {"rev-vdW-DF2": [4.9, 6.4, 7.4], "r²SCAN+rVV10": [4.9, 6.4, 7.4], "optB88-vdW": [4.0, 5.6, 6.8], "RPBE": [4.4, 6.0, 7.1], "range": [0.9, 0.8, 0.6], "range_without_RPBE": [0.9, 0.8, 0.6]}}, "backward": {"rev-vdW-DF2_zero_point_change_to_the_top_eV": 0.03, "rev-vdW-DF2_prefactor_over_the_top_at_300_°C_per_s": "4.5e+13", "log10_rate_constant_per_s": {"rev-vdW-DF2": [6.1, 7.5, 8.4], "r²SCAN+rVV10": [5.3, 6.9, 7.9], "optB88-vdW": [6.9, 8.2, 9.0], "RPBE": [10.8, 11.4, 11.7], "range": [5.5, 4.5, 3.8], "range_without_RPBE": [1.6, 1.3, 1.1]}}}, "in_rev-vdW-DF2": {"apart": {"CH3C(CH2)C(CH3)CHO*": "C to 1 Ru (×4); O to 1 Ru", "CH3C(CH)C(CH3)CHO*": "C to 3 Ru; H to 1 Ru; C to 1 Ru (×3); O to 2 Ru", "H*": "H to 2 Ru"}, "along_the_path": {"before": {"eV_against_the_top_on_the_structures_mesh": -0.55, "parting_C1–H2_Å": 1.12, "bonded": "C to 2 Ru (×2); C to 1 Ru (×2); O to 1 Ru"}, "top": {"eV_against_the_top_on_the_structures_mesh": 0.0, "parting_C1–H2_Å": 1.66, "bonded": "C to 2 Ru (×2); H to 1 Ru; C to 1 Ru (×2); O to 1 Ru"}, "after": {"eV_against_the_top_on_the_structures_mesh": -0.59, "parting_C1–H2_Å": 2.64, "bonded": "C to 2 Ru (×2); H to 2 Ru; C to 1 Ru (×2); O to 1 Ru"}}, "at_the_top": {"bonds_to_the_slab_Å": {"C1–Ru(s)": [2.07, 2.14], "H2–Ru(s)": [1.69], "C4–Ru(s)": [2.25], "C9–Ru(s)": [2.3], "C14–Ru(s)": [2.35, 2.48], "O16–Ru(s)": [1.97]}, "own_bonds_Å": {"C1–C4": 1.45, "C4–C5": 1.51, "C4–C9": 1.43, "C9–C10": 1.5, "C9–C14": 1.45, "C14–O16": 1.34}, "bader_charge_e": -0.7, "bader_charges_e": {"C1": -0.28, "C4": -0.05, "C5": 0.02, "C9": -0.07, "C10": 0.02, "C14": 0.49, "O16": -1.01}, "work_function_eV": {"clean": 4.87, "with_it": 4.45}, "d_band_centre_of_the_bonded_atoms_when_clean_eV": -1.32, "largest_move_of_a_slab_atom_Å": 0.21, "wavenumbers_cm-1": "926i 58 74 131 149 161 170 205 277 321 340 389 401 462 475 507 532 570 617 746 789 812 882 974 992 1005 1045 1095 1156 1219 1288 1335 1349 1355 1389 1410 1424 1434 1441 1730 2914 2927 2970 2976 2993 3020 3032 3050", "structure_Å": "C1 0.00 0.00 1.47; H2 -0.11 1.65 1.46; H3 -1.00 -0.21 1.86; C4 1.22 -0.50 2.09; C5 2.32 0.40 2.57; H6 3.30 0.14 2.15; H7 2.11 1.45 2.33; H8 2.41 0.31 3.67; C9 1.38 -1.91 2.20; C10 2.67 -2.50 2.70; H11 2.67 -3.59 2.61; H12 2.80 -2.23 3.76; H13 3.54 -2.10 2.15; C14 0.29 -2.79 1.82; H15 -0.76 -2.47 1.91; O16 0.49 -4.11 1.78; Ru(s) 0.46 1.29 -0.09; Ru(s) 0.82 -1.35 0.04; Ru(s) 1.08 -4.12 -0.11"}}, "run_times": ["a search for a fragment's poses with the learned potential PET-MAD (96 atoms): 792 s on 16 vCPUs (Intel Xeon).", "a search for a step's saddles with the learned potential PET-MAD (96 atoms): 783 s on 16 vCPUs (AMD EPYC).", "rev-vdW-DF2 search for a saddle and its ends in our DFT code, with the learned potential PET-MAD choosing the steps, 2 runs (96 atoms): 518 to 4,366 s each on 16 vCPUs (AMD EPYC, Intel Xeon).", "rev-vdW-DF2 relaxation of a slab in our DFT code (80 atoms): 45 s on 16 vCPUs (AMD EPYC).", "rev-vdW-DF2 single point on a slab in our DFT code, with a search for lower electronic states, 3 runs (80 to 96 atoms): 31 to 1,582 s each on 16 vCPUs (AMD EPYC, Intel Xeon).", "r²SCAN+rVV10 single point on a slab in our DFT code, with a search for lower electronic states, 2 runs (80 to 96 atoms): 170 to 454 s each on 16 vCPUs (AMD EPYC).", "optB88-vdW single point on a slab in our DFT code, with a search for lower electronic states, 2 runs (80 to 96 atoms): 45 to 94 s each on 16 vCPUs (AMD EPYC).", "RPBE single point on a slab in our DFT code, with a search for lower electronic states, 2 runs (80 to 96 atoms): 39 to 141 s each on 16 vCPUs (AMD EPYC, Intel Xeon).", "searches for saddles and their ends with a learned potential, and not DFT (96 atoms): 18 s on one shared H100.", "rev-vdW-DF2 force constants of an adsorbate by finite differences in our DFT code, 3 runs (96 atoms): 737 to 2,202 s each on 16 vCPUs (AMD EPYC, Intel Xeon)."]}